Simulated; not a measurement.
{"material": "CaCu2Ge2", "space_group": "I4/mmm (139)", "method": "Plane-wave PAW DFT in our DFT code, on a perfect, fully ordered crystal, which may really be disordered, or stable only at another pressure or temperature. The main method, r²SCAN, relaxed it at 0 K within its space group, and searched its primitive cell for a lower electronic or magnetic state. Its Fermi surface is in r²SCAN, PBEsol, LAK (the meta-GGA of Lebeda, Aschebrock and Kümmel), HSE06 and r²SCAN with spin–orbit coupling, all from that structure and any moments, with no further search. Spin–orbit coupling is left out unless it's named. The interpolated bands were cut into sheets at a row of energies, for a thermal mean at 295 K, and Chambers's formula was summed over the electrons' semiclassical orbits on them, without magnetic breakdown. Except in any section on phonons, the scattering isn't calculated. Every state is assumed to have either the same mean free path λ or the same relaxation time, whose size then cancels from the weak-field Hall coefficient.", "definitions": "The Hall tensor R is that of E = (R B) × J, and is negative for electrons. Its mean is a third of its trace. The Hall density is 1/|eR|, from that mean, and counts the carriers only for a single round pocket. ρλ is the resistivity times an equal path, and its mean is that of the mean conductivity. The Hall mobility is the size of the mean R over the mean resistivity, so in an anisotropic metal it mixes directions. It's left out where the anisotropy is extreme, or puts it above the mobility for every choice of axes. The ballistic conductance is per area of the named plane. x lies along a, y in the plane of a and b, and z at right angles to both.", "tests": "Our tests, as shares of a Hall tensor's largest component (or of 0.5e-10 m³/C, if that is more), for assumed scattering: in the main method, finer meshes and sheets moved about 4,000 metals' tensors at 0 K by a median 0.3%, about one in 100 by over 10%, and the worst by 56%. Our own sum over the triangles stands in for the orbits where the usual sheets failed, where ρλ differs over tenfold between directions, or where the tensors at 0 and 295 K lie very far apart. In PBEsol, VASP with BoltzTraP2 repeated 131 cells of up to 8 atoms within a median 2.5% for equal paths and 5% for equal times, though a tenth were over about 20% off, and the worst 73%. The finer settings moved the mean transverse magnetoresistance at 100 T nm by a median 0.3% of itself and up to 20%, where it's over 0.001%. HSE06's k-mesh is twice as coarse as the others', and neither it nor the phonons' meshes were tested.", "lab_check": "Our Hall coefficients missed their lab check, which was fixed beforehand for equal paths. In 15 nonmagnetic compounds at room temperature, two of them silicides and none an aluminide, the main method's differed from the measured ones by a median 59%, with one sign wrong, and 5 of 14 elements' signs were wrong too. For equal times the compounds' differed by 57%, with no sign wrong. With the phonons' own scattering they differed by 39%, with no sign wrong, in the 14 that gave a value. Most of the measurements are of films or were read off figures, and three doubtful ones were left out. Other studies of three of our worst misses, which we looked for only afterwards, differ from those used by up to tenfold and lie nearer to ours, so these figures may overstate our errors up to twofold.", "series": ["Crystals in I4/mmm with 2 Cu, 2 Ge and 1 X in the primitive cell: Hall coefficients", "Crystals in I4/mmm with 1 Ca, 2 Ge and 2 X in the primitive cell: Hall coefficients", "Crystals in I4/mmm with 1 Ca, 2 Cu and 2 X in the primitive cell: Hall coefficients"], "doubts": ["Some of these results are doubtful; see the notes after them."], "with_the_phonons'_scattering": "Its phonons weren't calculated, so its stability is unchecked too.", "Hall_coefficient_at_295_K_for_assumed_scattering_1e-10_m3_C": {"r²SCAN": {"equal_mean_free_paths": {"field along a": 1.48, "field along c": 0.035, "mean": 0.998}, "equal_relaxation_times": {"field along a": 0.569, "field along c": -0.434, "mean": 0.234}}, "PBEsol": {"equal_mean_free_paths": {"field along a": 1.49, "field along c": 0.175, "mean": 1.05}, "equal_relaxation_times": {"field along a": 0.826, "field along c": -0.296, "mean": 0.452}}, "LAK": {"equal_mean_free_paths": {"field along a": 1.52, "field along c": 0.105, "mean": 1.05}, "equal_relaxation_times": {"field along a": 0.53, "field along c": -0.455, "mean": 0.202}}, "HSE06": {"equal_mean_free_paths": {"field along a": 1.4, "field along c": 0.063, "mean": 0.951}, "equal_relaxation_times": {"field along a": 0.317, "field along c": -0.39, "mean": 0.081}}, "r²SCAN with spin–orbit coupling": {"equal_mean_free_paths": {"field along a": 1.48, "field along c": 0.037, "mean": 0.999}, "equal_relaxation_times": {"field along a": 0.621, "field along c": -0.43, "mean": 0.271}}}, "its_mean_for_equal_paths": {"sign": "All 5 methods with a value have it positive, though they share that assumption.", "range_across_methods_1e-10_m3_C": 0.099, "as_percent_of_their_mean_size": 9.8}, "from_that_mean": {"r²SCAN": {"sign": "as of holes", "Hall_density_1e22_per_cm3": 6.25, "Hall_density_per_atom": 1.08, "Hall_mobility_for_each_nm_of_path_cm2_V_s": 0.799}, "PBEsol": {"sign": "as of holes", "Hall_density_1e22_per_cm3": 5.95, "Hall_density_per_atom": 1.02, "Hall_mobility_for_each_nm_of_path_cm2_V_s": 0.852}, "LAK": {"sign": "as of holes", "Hall_density_1e22_per_cm3": 5.95, "Hall_density_per_atom": 1.02, "Hall_mobility_for_each_nm_of_path_cm2_V_s": 0.834}, "HSE06": {"sign": "as of holes", "Hall_density_1e22_per_cm3": 6.57, "Hall_density_per_atom": 1.13, "Hall_mobility_for_each_nm_of_path_cm2_V_s": 0.758}, "r²SCAN with spin–orbit coupling": {"sign": "as of holes", "Hall_density_1e22_per_cm3": 6.25, "Hall_density_per_atom": 1.08, "Hall_mobility_for_each_nm_of_path_cm2_V_s": 0.798}}, "by_band_in_r²SCAN_for_equal_paths": {"about": "The bands near the Fermi level, upwards in energy, but for those with next to no part. Two that a screw axis sticks together on a face of the zone count as one.", "bands": [{"percent_of_the_conductivity": 10.7, "part_of_the_mean_Hall_coefficient_1e-10_m3_C": 0.627}, {"percent_of_the_conductivity": 51.2, "part_of_the_mean_Hall_coefficient_1e-10_m3_C": 1.35}, {"percent_of_the_conductivity": 38.2, "part_of_the_mean_Hall_coefficient_1e-10_m3_C": -0.978}]}, "magnetoresistance": {"about": "The rise of the resistivity in a field, in % and to no finer than 0.001, for equal paths. It depends only on the field times the path. A mean is over fields and currents along x, y and z. These values have no lab check.", "transverse_mean": {"r²SCAN": {"100 T nm": 0.62, "1000 T nm": 21.0}, "PBEsol": {"100 T nm": 0.66, "1000 T nm": 22.0}, "LAK": {"100 T nm": 0.57, "1000 T nm": 21.0}, "HSE06": {"100 T nm": 0.59, "1000 T nm": 21.0}, "r²SCAN with spin–orbit coupling": {"100 T nm": 0.61, "1000 T nm": 21.0}}, "longitudinal_mean": {"r²SCAN": {"100 T nm": 0.21, "1000 T nm": 8.1}, "PBEsol": {"100 T nm": 0.22, "1000 T nm": 8.1}, "LAK": {"100 T nm": 0.2, "1000 T nm": 8.3}, "HSE06": {"100 T nm": 0.2, "1000 T nm": 8.3}, "r²SCAN with spin–orbit coupling": {"100 T nm": 0.2, "1000 T nm": 8.1}}, "in_r²SCAN_at_100_T_nm": {"field along x": {"current along x": 0.21, "current along y": 0.43, "current along z": 1.1}, "field along y": {"current along x": 0.43, "current along y": 0.21, "current along z": 1.1}, "field along z": {"current along x": 0.33, "current along y": 0.33, "current along z": 0.21}}}, "Fermi_surface": {"r²SCAN": {"rho_lambda_1e-16_ohm_m2": {"along a": 14.7, "along c": 9.64, "mean": 12.5}, "mean_speed_1e5_m_s": 9.17, "ballistic_conductance_1e15_S_m2": {"(001)": 0.691, "(100)": 0.541, "(110)": 0.541, "(101)": 0.573, "(111)": 0.556}}, "PBEsol": {"rho_lambda_1e-16_ohm_m2": {"along a": 14.7, "along c": 9.3, "mean": 12.3}, "mean_speed_1e5_m_s": 8.94, "ballistic_conductance_1e15_S_m2": {"(001)": 0.713, "(100)": 0.542, "(110)": 0.545, "(101)": 0.579, "(111)": 0.561}}, "LAK": {"rho_lambda_1e-16_ohm_m2": {"along a": 14.6, "along c": 9.89, "mean": 12.6}, "mean_speed_1e5_m_s": 9.12, "ballistic_conductance_1e15_S_m2": {"(001)": 0.676, "(100)": 0.541, "(110)": 0.542, "(101)": 0.571, "(111)": 0.556}}, "HSE06": {"rho_lambda_1e-16_ohm_m2": {"along a": 14.7, "along c": 9.67, "mean": 12.5}, "mean_speed_1e5_m_s": 10.6, "ballistic_conductance_1e15_S_m2": {"(001)": 0.69, "(100)": 0.539, "(110)": 0.541, "(101)": 0.571, "(111)": 0.555}}, "r²SCAN with spin–orbit coupling": {"rho_lambda_1e-16_ohm_m2": {"along a": 14.7, "along c": 9.68, "mean": 12.5}, "mean_speed_1e5_m_s": 9.14, "ballistic_conductance_1e15_S_m2": {"(001)": 0.688, "(100)": 0.541, "(110)": 0.541, "(101)": 0.572, "(111)": 0.555}}}, "at_0_K": {"Hall_coefficient_1e-10_m3_C": {"r²SCAN": {"equal_mean_free_paths": {"field along a": 1.49, "field along c": 0.024, "mean": 0.999}, "equal_relaxation_times": {"field along a": 0.563, "field along c": -0.442, "mean": 0.228}}}, "largest_change_of_a_component_with_finer_meshes_and_sheets_in_r²SCAN": {"equal_mean_free_paths": {"1e-10_m3_C": 0.002, "percent_of_the_largest_component": 0.2}, "equal_relaxation_times": {"1e-10_m3_C": 0.001, "percent_of_the_largest_component": 0.1}}}, "copper_calculated_likewise": {"Hall_coefficient_at_295_K_1e-10_m3_C": {"with_the_phonons'_scattering": {"r²SCAN": -0.399, "PBEsol": -0.389, "RPBE": -0.477}, "equal_mean_free_paths": {"r²SCAN": -0.357, "PBEsol": -0.358, "LAK": -0.35, "HSE06": -0.375}, "equal_relaxation_times": {"r²SCAN": -0.452, "PBEsol": -0.453, "LAK": -0.444, "HSE06": -0.472}}, "transverse_magnetoresistance_at_100_T_nm_percent": {"r²SCAN": 0.027, "PBEsol": 0.027, "LAK": 0.027, "HSE06": 0.028}}, "structure_in_r²SCAN": {"conventional_cell": {"lengths_A": [4.1166, 4.1166, 10.1636], "angles_deg": [90.0, 90.0, 90.0]}, "primitive_vectors_A": [[-2.0583, 2.0583, 5.0818], [2.0583, -2.0583, 5.0818], [2.0583, 2.0583, -5.0818]], "fractional_sites": [["Ca", 0.0, 0.0, 0.0], ["Cu", 0.75, 0.25, 0.5], ["Cu", 0.25, 0.75, 0.5], ["Ge", 0.3777, 0.3777, 0.0], ["Ge", 0.6223, 0.6223, 0.0]]}, "notes_on_the_results": {"doubts": ["In HSE06 the program warned of a possible lower state, with a gap or unpaired spins, though true metals can get that warning too. None was searched for."]}, "run_times": ["r²SCAN relaxation of the crystal, with a search for lower electronic states, in our DFT code (5 atoms): 368 s on 32 vCPUs (Intel Xeon).", "r²SCAN Fermi sheets at 295 K, with their orbits in a magnetic field, in our DFT code (5 atoms): 269 s on 16 vCPUs (Intel Xeon).", "r²SCAN Fermi sheets at 0 K, with their orbits in a magnetic field, in our DFT code, 2 runs (5 atoms): 17 to 48 s each on 16 vCPUs (AMD EPYC).", "PBEsol Fermi sheets at 295 K, with their orbits in a magnetic field, in our DFT code (5 atoms): 175 s on 16 vCPUs (Intel Xeon).", "LAK Fermi sheets at 295 K, with their orbits in a magnetic field, in our DFT code (5 atoms): 86 s on 16 vCPUs (AMD EPYC).", "HSE06 Fermi sheets at 295 K, with their orbits in a magnetic field, in our DFT code (5 atoms): 147 s on 16 vCPUs (Intel Xeon).", "r²SCAN with spin–orbit coupling Fermi sheets at 295 K, with their orbits in a magnetic field, in our DFT code (5 atoms): 225 s on 16 vCPUs (Intel Xeon)."]}